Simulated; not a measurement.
{"formula": "Sb2Se3", "space_group": "Pnma", "property": "the optical frequencies, with the atoms that move in each", "method": {"name": "lattice dynamics at Γ, starting from the crystal as relaxed in HSE06+D3", "program": "our DFT code", "run_in": "HSE06+D3", "as_run": ["Our DFT code calculated the vibrations at Γ by perturbation theory in HSE06+D3, for the relaxed crystal. The force constants come from a coarser k-mesh than usual, and are corrected by the change that r²SCAN shows between the two."], "in_general": "The harmonic frequencies at the zone centre of the primitive cell are calculated in the ground state's own method and magnetic order, for a metal or an insulator. They leave out the longitudinal shift, anharmonicity and the rest of the zone, so they can't show that a crystal is stable. Against 15 or more crystals' measurements, r²SCAN's and HSE06's highest frequency was typically 2 or 3% off, more if soft. Our DFT code gives the force constants, or VASP the forces on displaced atoms, from which our own scripts take them. The scripts impose the crystal's symmetry and the acoustic sum rule, and find the modes."}, "notes": ["Our DFT code calculated the vibrations at Γ by perturbation theory in HSE06+D3, for the relaxed crystal. The force constants come from a coarser k-mesh than usual, and are corrected by the change that r²SCAN shows between the two."], "values": {"lowest_optical_vibration_at_Γ_in_cm⁻¹": 26, "highest_vibration_at_Γ_without_the_longitudinal_shift_in_cm⁻¹": 237}, "structure": {"cell": {"a": 11.498, "b": 3.93, "c": 11.348}, "sites": [["Sb", "4c", 0.0235, 0.25, 0.1719], ["Sb", "4c", 0.3487, 0.25, 0.9608], ["Se", "4c", 0.0553, 0.25, 0.63], ["Se", "4c", 0.2158, 0.25, 0.3029], ["Se", "4c", 0.3714, 0.25, 0.5548]], "relaxed_in": "HSE06+D3", "starting_structure": "a measured one from the Crystallography Open Database"}, "notes_on_the_results": {"notes": ["Optical vibrations at Γ in cm⁻¹, each with the element that has the largest share of its kinetic energy: 26 (60% Sb), 32 (63% Sb), 44 (90% Sb), 45 (73% Sb), 46 (87% Sb), 46 (55% Sb), 49 (78% Sb), 54 (79% Sb), 56 (81% Sb), 61 (72% Sb), 61 (74% Sb), 62 (54% Sb), 63 (53% Se), 66 (65% Sb), 69 (57% Sb), 70 (53% Se), 81 (54% Sb), 85 (55% Sb), 91 (60% Se), 94 (56% Sb), 98 (53% Se), 99 (68% Se), 99 (68% Se), 105 (56% Se), 110 (56% Se), 113 (74% Se), 119 (96% Se), 119 (66% Se), 123 (97% Se), 128 (94% Se), 130 (95% Se), 136 (97% Se), 137 (98% Se), 138 (85% Se), 140 (89% Se), 140 (88% Se), 141 (90% Se), 159 (73% Se), 161 (74% Se), 162 (78% Se), 163 (80% Se), 168 (90% Se), 172 (88% Se), 182 (72% Se), 185 (67% Se), 189 (80% Se), 192 (51% Se), 195 (53% Se), 197 (75% Se), 200 (70% Se), 207 (63% Se), 214 (62% Se), 216 (65% Se), 220 (57% Se), 220 (56% Se), 229 (55% Se), 237 (59% Se). In a polar crystal these are the transverse frequencies.", "Each element's frequency in cm⁻¹, if one of its atoms moved in every primitive cell, all in step, with the other atoms held, as a root mean square over sites and directions: Sb 120 and Se 144. That leaves out the forces between an atom and its own copies, the nearest 3.9 Å away, so an atom that moved alone could be far faster. The root mean square of all the frequencies at Γ, with the three acoustic ones as zero, is 135 cm⁻¹."]}, "run_times": {"this_calculation": ["Our DFT code, HSE06+D3 DFPT Γ-point phonons with their ground state (20 atoms, 6 k-points): 25 min on 16 vCPUs (AMD EPYC).", "Our DFT code, r²SCAN DFPT Γ-point phonons with their ground state, 2 runs (20 atoms): 2.1 min (6 k-points) and 11 min (40 k-points) on 16 vCPUs (AMD EPYC).", "Together these used 10 vCPU-hours."]}}